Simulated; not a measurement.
{"formula": "Ca6RhAg2", "space_group": "P-62m", "property": "phonon-limited electrical resistivity", "method": {"name": "Harmonic phonons and their coupling to the electrons by linear response in r²SCAN, without spin–orbit coupling, and then the Boltzmann equation, whose result our own script scales to the converged plasma energy", "program": "dft", "known_error": "In our tests it gave 0.35 to 1.6 times the measured resistivities of 37 compounds, and typically 0.85 times."}, "notes": ["The mesh of phonons stands for a supercell 13 Å wide. The electrons' smearing of 0.4 eV, with which the phonons were calculated, can hide a weak charge-density wave. For the sums over the Fermi surface, the phonons and their coupling were interpolated onto a much denser mesh.", "The resistivity that is given without an axis is the inverse of the conductivity's mean over directions, the mean free path is a mean too, and the plasma energy a root mean square.", "In our tests on 20 superconductors, λ in r²SCAN was typically 1.5 times the value inferred from experiment."], "caution": "Some of these results are doubtful; see the notes after them.", "values": {"resistivity_300K_microohm_cm": 25, "resistivity_by_axis_300K_microohm_cm": {"a": 26, "c": 24}, "resistivity_rise_300K_percent_per_K": 0.35, "resistivity_77K_microohm_cm": 5.2, "resistivity_of_8nm_wire_along_best_of_three_axes_300K_microohm_cm": 47, "current_weighted_mean_free_path_300K_nm": 14, "drude_lifetime_300K_fs": 28, "electronic_thermal_conductivity_by_wiedemann_franz_300K_W_per_m_K": 29, "plasma_energy_eV": 2.6, "plasma_energy_by_axis_eV": {"a": 2.6, "c": 2.8}, "root_mean_square_fermi_speed_1e6_m_per_s": 0.42, "states_of_both_spins_at_fermi_level_per_eV_per_atom": 0.43, "electron_phonon_coupling_lambda": 0.15, "transport_electron_phonon_coupling": 0.16, "phonon_energy_below_which_half_of_the_transport_coupling_lies_meV": 8.2, "phonon_energy_below_which_half_of_the_resistivity_at_77K_lies_meV": 7.9}, "structure": {"cell": {"a": 8.253, "c": 4.335}, "sites": [["Ca", "3f", 0.4025, 0, 0], ["Ca", "3g", 0.7576, 0, 0.5], ["Rh", "1a", 0, 0, 0], ["Ag", "2d", "1/3", "2/3", 0.5]], "relaxed_in": "r²SCAN", "starting_structure": "a guess, made by putting other elements into another crystal's structure, and relaxing or resizing it with learned potentials"}, "ground_state": {"method": "r²SCAN", "program": "dft", "energy_above_hull_meV_per_atom": 0, "magnetic_order": "none"}, "notes_on_the_results": {"notes": ["In μΩ cm, the resistivity is 1207 times the transport coupling, λ_tr, over the square of the plasma energy in eV, times 0.98 for how fully 300 K excites the phonons, and times 0.95 for the rest: the current favours the states that scatter least, and the bands change within kT of the Fermi level. The rise with temperature and the value at 77 K are by Ziman's formula, which at 77 K lay 10 to 80% above the full Boltzmann equation in our tests.", "The wire is a square one along c, the best of three directions at right angles, whose walls scatter every electron diffusely. Wires in other directions may differ: in our two tests on cubic metals, they gave up to 7% more in NiAl, and about twice as much in ReO₃.", "The mean free path isn't scaled to the converged plasma energy, and its convergence with the mesh for the Fermi surface wasn't checked. With an eighth of the points on the mesh for the Fermi surface, the resistivity comes out within 1%, and the wire's differs by under 1%. The full mesh's density of states is within 3% of the converged one. The phonons' own mesh wasn't refined. At q = (0, 0, 0.5) and q = (0.5, 0, 0.5) in the reciprocal axes of the cell that is given, where a distortion would double the primitive cell, the phonons are merely interpolated, so an instability there could be missed."]}, "run_times": {"this_property": ["r²SCAN single point, 2 runs (9 atoms): 15 s (54 k-points) and 41 s (432 k-points) on 4 vCPUs (Intel Xeon).", "r²SCAN relaxation (9 atoms, 225 k-points, 2 steps): 4 s on 16 vCPUs (AMD EPYC).", "r²SCAN DFPT electron–phonon coupling with its ground state, Boltzmann resistivity and Eliashberg equations (9 atoms, 324 k-points, 12-point q-mesh, 6,144-point fine k- and q-mesh): 11 min on 60 vCPUs (Intel Xeon).", "Together these used 11 vCPU-hours."]}}